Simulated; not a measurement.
{"formula": "HfTiNb", "space_group": "C2/m", "property": "plasma frequency and Fermi velocity", "method": {"name": "r²SCAN", "program": "The DFT code and BoltzTraP2 26.3.1", "known_error": "In our tests on 28 metals, its plasma frequencies missed the measured ones by 13% in the median and were mostly too high, most of all in the magnets Fe and FeSn, at 1.7 and 2.6 times the measured."}, "notes": ["BoltzTraP2 interpolated the bands from 1403 irreducible k-points. The sums over the Fermi surface are at 300 K, without spin–orbit coupling. The plasma frequency is Drude's, unscreened. All electrons are taken to have one mean free path λ, which isn't calculated. Correlations that make electrons heavier are left out."], "values": {"plasma_frequency_eV": 3.97, "rms_fermi_velocity_1e5_m_per_s": 3.11, "resistivity_times_mean_free_path_1e-16_ohm_m2": 10.3, "lowest_plasma_frequency_eV": 3.07, "highest_plasma_frequency_eV": 5.2, "resistivity_times_mean_free_path_along_best_axis_1e-16_ohm_m2": 6.08, "resistivity_times_mean_free_path_along_worst_axis_1e-16_ohm_m2": 16.9}, "structure": {"cell": {"a": 10.536, "b": 3.373, "c": 6.747, "beta": 106.04}, "sites": [["Hf", "4i", 0.0075, 0, 0.2644], ["Ti", "4i", 0.3083, 0, 0.3849], ["Nb", "4i", 0.3302, 0, 0.9364]], "relaxed_in": "r²SCAN", "starting_structure": "a calculated one from the Alexandria database"}, "ground_state": {"method": "r²SCAN", "program": "dft", "energy_above_hull_meV_per_atom": 64, "magnetic_order": "none"}, "notes_on_the_results": {"notes": ["The plasma frequency is 5.20 eV along b, 3.29 at 23° from [10−1] and 3.07 at 3° from [101], with a root mean square of 3.97. On their own k-mesh, these sums have 1.20 states per eV and atom at the Fermi level.", "The resistivity times λ is 6.08 × 10⁻¹⁶ Ω m² along b, 14.8 at 15° from [10−1] and 16.9 at 10° from [101], with a harmonic mean of 10.3."]}, "run_times": {"this_property": ["r²SCAN single point with band energies, 5 runs (6 atoms, 400 k-points): from 11 s (bands at 209 k-points) to 14 s (bands at 320 k-points) on 16 vCPUs (AMD EPYC), summing to 64 s.", "BoltzTraP2, band interpolation and Boltzmann transport, 3 runs (6 atoms): from 10 s (8 bands, 209 irreducible k-points) to 14 s (8 bands, 1,403 irreducible k-points) on 4 vCPUs (AMD EPYC), summing to 36 s.", "Together these used 19 vCPU-minutes."]}}